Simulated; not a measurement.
{"formula": "Y2Co7", "space_group": "R-3m", "property": "surface energy and work function", "of": {"face": "(1 0 -1 1)", "terminations": ["Y, with Co at 0.22 Å beneath it as cut", "Co, with Y at 0.13 Å beneath it as cut"]}, "method": {"name": "r²SCAN on a slab", "program": "dft", "known_error": "In our r²SCAN tests on four faces of Fe and Ni, work functions were 0.25 to 1.0 eV too low, and Fe's mean surface energy matched measurement; other magnets' are untested."}, "notes": ["Those differ slightly, which adds to the error of any difference between the runs, and can by itself fail a check.", "The slab was started in the crystal's magnetic order, and no other was tried at the face.", "The surface stress is rough: in our test on one face of a metal, it went from 0.8 to 1.9 N/m with the mesh and the thickness.", "The moments are sizes, for each element's outermost atoms, however deep those lie. Each is within a sphere whose radius is about 0.4 of its atom's shortest bond, so a change in that bond at the face changes the value by that alone.", "The slab's two sides differ, so its energy and stress are their means, and any pair of numbers is in the order of the terminations.", "The slab is bare and stoichiometric. A learned potential (PET-OMat) chose its cut and starting positions, from which r²SCAN relaxed it, with its middle held. A reconstruction may have been missed, and no other thickness was tried.", "The remaining notes are on the crystal's structure and ground state.", "r²SCAN puts the magnetic metals Cr, Fe and Co too low in energy beside many of their compounds, so one that has been made can seem unstable, most of all where that element is among its competing phases.", "r²SCAN can give a metal moments that are too large, or that the real one lacks, and can choose the wrong order."], "values": {"mean_surface_energy_J_per_m2": 1.71, "work_function_eV": [2.79, 3.61], "mean_tensile_surface_stress_averaged_over_directions_N_per_m": 2.3, "outer_atoms_move_out_from_slab_middle_A": [{"Y": -0.2}, {"Co": -0.22}], "moment_within_spheres_of_topmost_atoms_μB": [{"Co": 1.95, "Y": 0.21}, {"Co": 1.96, "Y": 0.28}], "their_moment_within_spheres_in_the_crystal_μB": [{"Co": 1.85, "Y": 0.26}, {"Co": 1.7, "Y": 0.31}]}, "structure": {"cell": {"a": 5.018, "c": 35.619}, "sites": [["Y", "6c", 0, 0, 0.3504], ["Y", "6c", 0, 0, 0.4481], ["Co", "3a", 0, 0, 0], ["Co", "6c", 0, 0, 0.1145], ["Co", "6c", 0, 0, 0.2234], ["Co", "9d", 0.5, 0, 0.5], ["Co", "18h", 0.1615, 0.8385, 0.9416]], "relaxed_in": "r²SCAN", "starting_structure": "a calculated one from the Materials Project", "slab": {"atoms": 54, "thickness_A": 12.9, "surface_cell": {"a": 5.02, "b": 12.22, "gamma": 101.8}}}, "ground_state": {"method": "r²SCAN", "program": "dft", "energy_above_hull_meV_per_atom": 35, "magnetic_order": "ferromagnetic"}, "notes_on_the_results": {"notes": ["The cut breaks 40.0 Y–Co (2.90 to 3.21 Å), 20.0 Co–Co (2.36 to 2.90 Å) and 5.0 Y–Y (3.14 to 3.48 Å) bonds per nm², for the two new faces together.", "Another cut of this face gives 1.71 J/m², as the mean of its two sides."]}, "run_times": {"this_property": ["The learned potential PET-OMat, first guess at the structure, which DFT may not use (18 atoms): 10 s on 4 vCPUs (Intel Xeon).", "The learned potential PET-OMat, screening and relaxations of candidate slabs, 3 runs (at most 96 atoms): from 50 s (1 face) to 5.0 min (13 faces) on 16 vCPUs (AMD EPYC), summing to 7.1 min.", "r²SCAN relaxation in a fixed cell (18 atoms, 64 k-points, spin-polarised, cell with vacuum, 5 steps): 2.2 min on 16 vCPUs (AMD EPYC).", "r²SCAN single point (18 atoms, 121 k-points, spin-polarised, cell with vacuum): 80 s on 16 vCPUs (AMD EPYC).", "r²SCAN single point, 5 runs (spin-polarised): from 97 s (18 atoms, 726 k-points) to 14 min (18 atoms, 880 k-points) on 16 vCPUs, summing to 30 min.", "r²SCAN single point (54 atoms, 55 k-points, spin-polarised, cell with vacuum): 5.5 min on 32 vCPUs (AMD EPYC).", "r²SCAN single point (54 atoms, 55 k-points, spin-polarised, cell with vacuum): 14 s on one H100 GPU.", "r²SCAN relaxation in a fixed cell, 2 runs (spin-polarised, cell with vacuum): 12 min (36 atoms, 40 k-points, 16 steps) and 18 min (54 atoms, 24 k-points, 6 steps) on 16 vCPUs.", "r²SCAN relaxation in a fixed cell (54 atoms, 24 k-points, spin-polarised, cell with vacuum, 7 steps): 16 s on one H100 GPU.", "r²SCAN relaxation in a fixed cell (54 atoms, 24 k-points, spin-polarised, cell with vacuum, 11 steps): 33 min on 16 vCPUs (AMD EPYC).", "r²SCAN single point (54 atoms, 55 k-points, spin-polarised, cell with vacuum): 15 min on 16 vCPUs (AMD EPYC).", "Together these used 35 vCPU-hours and 30 s of an H100.", "These runs were for 5 cuts of its faces together."]}}